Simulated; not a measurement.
{"formula": "Pt2Al", "space_group": "Pnma", "property": "pair of antisites", "of": {"defect": "Al and Pt on each other's sites", "charge": 0}, "method": {"name": "r²SCAN supercell, relaxed in a fixed cell", "program": "dft", "known_error": "It wasn't checked against measurement; in seven tests a larger cell changed it by up to 0.34 eV, and may change it by more where the two atoms aren't neighbours or leave their sites."}, "notes": ["Two nearby atoms of unlike elements, from among Al and Pt, were exchanged in a supercell of 48 atoms that repeats every 9.6 Å, and all atoms were relaxed in the fixed cell.", "An element's sites are numbered in the order in which the structure lists them.", "The values leave out spin–orbit coupling."], "structure": {"cell": {"a": 5.419, "b": 4.07, "c": 7.94}, "sites": [["Pt", "4c", 0.0455, 0.25, 0.2092], ["Pt", "4c", 0.1594, 0.25, 0.5684], ["Al", "4c", 0.1893, 0.25, 0.8962]], "relaxed_in": "r²SCAN", "starting_structure": "a calculated one from the Materials Project"}, "values": {"energy_to_exchange_two_nearby_atoms_eV": 1.7}, "ground_state": {"method": "r²SCAN", "program": "dft", "energy_above_hull_meV_per_atom": 0, "magnetic_order": "none"}, "notes_on_the_results": {"notes": ["The cheapest pair is Al–Pt1 (2.54 Å), whose exchange takes 1.70 eV.", "The mean distance to the atoms that were nearest to each site goes from 2.58 to 2.70 Å with Pt on Al's site and from 2.70 to 2.72 Å with Al on Pt1's site.", "A learned potential (PET-OMat) gave DFT its first guesses, and found no other low minimum by pushing the atoms around this pair, leaving aside any in which it goes back. Also relaxed: Al–Pt1 (2.60 Å), 0.08 eV higher; Al–Pt1 (2.90 Å), 0.56 eV higher; Al–Pt2 (2.56 Å), 0.68 eV higher; Al–Pt2 (2.59 Å), 0.71 eV higher; Al–Pt2 (2.61 Å), 1.01 eV higher. A further pair was relaxed only with that potential, which puts Al–Pt2 (2.89 Å) higher, though it can misrank them."]}, "run_times": {"this_property": ["The learned potential PET-OMat, relaxations of a supercell with an antisite pair (48 atoms, 7 defect positions): 32 s on 16 vCPUs (AMD EPYC).", "r²SCAN relaxation in a fixed cell, 7 runs (48 atoms, 3×3×3 k-mesh): from 3.1 min to 6.2 min (both of those: 6 steps) on 16 vCPUs (AMD EPYC), summing to 32 min.", "r²SCAN single point, 15 runs: from 14 s (12 atoms, 864 k-points) to 14 min (48 atoms, 6×6×6 k-mesh) on 16 vCPUs, summing to 60 min.", "r²SCAN single point (12 atoms, 108 k-points): 5 s on 4 vCPUs (AMD EPYC).", "Together these used 25 vCPU-hours.", "Its runs, timed or not, include those on the perfect crystal."]}}